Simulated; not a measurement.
{"formula": "BaPd2InGa", "space_group": "P4/nmm", "property": "a calculation that gave no result", "of": {"calculation": "a search for hops in a learned potential", "settings": {"ion": "Pd", "by": "vacancy"}}, "method": {"name": "a search for hops in a learned potential, for the crystal as relaxed in r²SCAN", "program": "UPET 0.3.1, and the DFT code"}, "structure": {"origin_choice": 2, "cell": {"a": 4.595, "c": 10.77}, "sites": [["Ba", "2c", 0.25, 0.25, 0.2337], ["Pd", "2a", 0.75, 0.25, 0], ["Pd", "2c", 0.25, 0.25, 0.6484], ["In", "2b", 0.75, 0.25, 0.5], ["Ga", "2c", 0.25, 0.25, 0.8925]], "relaxed_in": "r²SCAN", "starting_structure": "a calculated one from the Open Quantum Materials Database"}, "ground_state": {"method": "r²SCAN", "program": "dft", "energy_above_hull_meV_per_atom": 31, "magnetic_order": "none"}, "notes_on_the_results": {"notes": ["No barrier is given for Pd by vacancies, since the lowest path that was found between Pd's own sites needs a hop of 3.25 Å, while Ga's lie 2.57 Å from them, so that a cycle of jumps through those, which isn't tried, may be lower. So DFT had no sound path to calculate. The search ran in the learned potential PET-MAD, in a supercell of 80 atoms that repeats every 13.0 Å, with the crystal's lattice held. The vacancy and its saddles were then relaxed again in a cell of 320 atoms (18.4 Å), whose energies are given. The vacancy is lowest at Pd1. It is 0.04 eV higher at Pd2. Energies are counted from the vacancy's lowest form. The vacancy's hops are one from Pd1 to Pd1, of 3.25 Å along ⟨110⟩, with its saddle at 1.29 eV; one from Pd1 to Pd2, of 4.43 Å in the ac plane, at 1.74 eV; one from Pd2 to Pd2, of 4.60 Å along a, at 1.98 eV; one from Pd1 to Pd1, of 4.60 Å along a, at 2.22 eV; one from Pd2 to Pd2, of 4.56 Å, at 2.69 eV. As the potential relaxes them, without DFT, the hops that it followed to a saddle cross the crystal in the ab plane at 1.29 eV, which fails a check and may be far off. That figure doesn't count as a value. Every barrier, place, length and energy here, but the perfect crystal's, comes from structures that the learned potential relaxed and DFT didn't. Within one search, any second potential only recalculates the energies, with no atom moved, and its figures aren't given here."]}, "run_times": {"this_calculation": ["The learned potential PET-MAD, relaxations and nudged elastic bands for a vacancy's hops, then single points of the smaller cell in PET-OMat (79 atoms, at least 5 paths, minima and saddles relaxed again with 319 atoms): 5.8 min on 16 vCPUs (Intel Xeon)."]}}